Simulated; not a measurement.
{"formula": "GeTe", "space_group": "P3m1", "property": "optical response and colour of a metal", "method": {"name": "r²SCAN+rVV10", "program": "dft", "known_error": "In our tests on 21 metals, its reflectance near 633 nm missed the measured one by 4 percentage points in the median, but by 19 to 28 in copper, TiN and AuAl₂, and in an earlier test by 38 in VN."}, "notes": ["The spectrum is that of independent particles, without local fields or spin–orbit coupling. The free electrons' damping isn't calculated, but taken as 0.1 eV. The transitions between bands are smeared by 0.1 eV, and their lifetimes, which would smooth peaks and dips, are left out.", "A reflectance is a flat surface's at normal incidence, and the colour is that of its mirror reflection in daylight. They and ε are means over polarisations. The film is free-standing and has that mean ε, and the sunlight is AM1.5G. The sphere is far smaller than the wavelength, and a value for a range is a mean over photon energy.", "Local fields would change ε most for light polarised perpendicular to its layers."], "caution": "Some of these results are doubtful; see the notes after them.", "structure": {"cell": {"a": 3.942, "c": 4.589}, "sites": [["Ge", "1a", 0, 0, 0], ["Te", "1b", "1/3", "2/3", 0.3356]], "relaxed_in": "r²SCAN+rVV10", "starting_structure": "a calculated one from the Alexandria database"}, "values": {"unscreened_plasma_energy_of_free_electrons_eV": null, "polarisation_of_plasmon_and_onset": "none, as they are those of the mean ε", "lowest_plasmon_eV": null, "interband_onset_eV": 1.42, "reflectance_percent": {"450 nm": 43, "550 nm": 38, "633 nm": 37, "650 nm": 37}, "permittivity_at_633_nm": {"ε1": 15, "ε2": 5.8}, "interband_ε2": {"0.5 eV": 0.0, "0.75 eV": 0.0, "1 eV": 0.0, "1.25 eV": 0.07, "1.5 eV": 2.7, "2 eV": 5.7, "3 eV": 17, "5 eV": 11}, "colour_CIELAB": {"L*": 68, "a*": 1, "b*": -6, "C*": 6}, "sunlight_absorbed_by_an_opaque_piece_percent": 63, "daylight_through_a_10_nm_film_percent": 42, "width_of_hyperbolic_range_eV": 0.0, "absorption_of_a_small_sphere_in_water_um2_per_um3": {"400 to 700 nm": 4.5, "700 to 1350 nm": 0.78}, "mean_interband_ε2_from_800_to_2500_nm": 0.37}, "ground_state": {"method": "r²SCAN+rVV10", "program": "dft", "energy_above_hull_meV_per_atom": 95, "magnetic_order": "none"}, "notes_on_the_results": {"notes": ["In this method it is a semimetal, whose few free carriers depend on how the Fermi level is smeared. Their plasma energy comes out about 1.3 eV (1.3 across c and 1.4 along c), which is too rough to count as a value, and the plasmon gets none either.", "Up to 8 eV, the mean ε₂ of the transitions between bands has local peaks of 25 at 3.6 eV and 5.7 at 6.5 eV. It first reaches 1 at 1.42 eV.", "At 633 nm, depending on the polarisation, it reflects 36% across c and 38% along c, a contrast of 2 points.", "The absorption of a small sphere of it in water has no strong, clear peak between 0.5 and 5 eV, but rises to 42 μm² per μm³ by 5 eV. The sphere's plasmon needs ε₁ near −3.5 and a small ε₂.", "From 3.84 eV to 4.72 eV, ε₁ is negative for one polarisation and positive for another, and that is the widest of several such stretches. But to count as hyperbolic it has to be larger in size than ε₂ in both, and no such range is 0.05 eV wide. Within that stretch it comes nearest at 4.30 eV, where ε is −8.4 + 19i across c and 5.7 + 13i along c.", "The remaining notes are on the crystal's structure and ground state.", "The crystal lies 95 meV per atom above another structure of this formula, one from Alexandria in space group R-3m.", "Another structure of this formula, one from the Materials Project in space group R3m, lies 70 meV per atom below the crystal."]}, "run_times": {"this_property": ["r²SCAN+rVV10 single point with independent-particle optics (2 atoms, 1,152 k-points, 34 bands, k·p interpolation between the k-points): 30 s on 4 vCPUs (Intel Xeon)."]}}